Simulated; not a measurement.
{"formula": "K2Sr2NpO6", "space_group": "C2/m", "property": "Bader charges", "method": {"name": "r²SCAN+U (U = 1 eV on Np), with Bader's analysis of the density", "program": "our DFT code", "known_error": "In our tests on over 100 crystals, our DFT code's and VASP's mean charges of an element differed by 0.01 e in the median, and by about 0.3 e at most, in perchlorates, where our DFT code's match a calculation with all the electrons."}, "notes": ["A Bader charge is not an oxidation state: in a salt it's usually smaller, and in an alloy it also counts how the atoms share the space.", "Our own script averages the atoms' charges, and gives any maximum of the density on a bond between two like atoms of a non-metal or metalloid to those atoms.", "The values leave out spin–orbit coupling.", "The remaining notes are on the crystal's structure and ground state.", "The ground state's moments on neptunium are the spins alone, without the orbital moments that spin–orbit coupling brings. The real moments on neptunium, and their order, may be quite different, or they may vanish.", "With spin–orbit coupling a gap in r²SCAN+U is usually too narrow, so it needn't be nearer the real one than the gap without.", "r²SCAN+U can choose the wrong magnetic order, or give one to a crystal that really has none."], "caution": "The crystal's structure or ground state is in some doubt; see the notes after the results.", "values": {"mean_charges_e": {"K": 0.84, "Sr": 1.58, "Np": 2.74, "O": -1.26}, "mean_basin_volumes_Å3": {"K": 21.1, "Sr": 17.6, "Np": 14.3, "O": 17.9}}, "structure": {"cell": {"a": 6.316, "b": 10.597, "c": 6.559, "beta": 107.88}, "sites": [["K", "4g", 0, 0.1677, 0], ["Sr", "4h", 0, 0.3375, 0.5], ["Np", "2c", 0, 0, 0.5], ["O", "4i", 0.213, 0, 0.3153], ["O", "8j", 0.195, 0.1458, 0.6788]], "relaxed_in": "r²SCAN+U (U = 1 eV on Np)", "starting_structure": "a calculated one from the Alexandria database"}, "ground_state": {"method": "r²SCAN+U", "program": "our DFT code", "energy_above_hull_meV_per_atom": 25, "magnetic_order": "ferromagnetic", "kind_of_order_is_decided_in_this_method": false}, "notes_on_the_results": {"notes": ["The basins leave out 5% of the cell, where the density is under 0.001 electrons per bohr³.", "The remaining notes are on the crystal's structure and ground state.", "The magnetic order is undecided, since the lowest states are too close to rank with confidence."]}, "run_times": {"this_property": ["Our DFT code, r²SCAN+U single point with Bader charges (11 atoms, 192 k-points, spin-polarised): 34 s on 16 vCPUs (Intel Xeon)."]}}